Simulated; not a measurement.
{"formula": "BaSrAu", "space_group": "I4mm", "property": "Bader charges", "method": {"name": "r²SCAN+rVV10, with Bader's analysis of the density", "program": "our DFT code", "known_error": "In our tests on over 100 crystals, our DFT code's and VASP's mean charges of an element differed by 0.01 e in the median, and by about 0.3 e at most, in perchlorates, where our DFT code's match a calculation with all the electrons."}, "notes": ["A Bader charge is not an oxidation state: in a salt it's usually smaller, and in an alloy it also counts how the atoms share the space.", "Our own script averages the atoms' charges, and gives any maximum of the density on a bond between two like atoms of a non-metal or metalloid to those atoms.", "Electrons between the atoms, as in an electride, count as an atom's unless the density has a maximum there.", "The values leave out spin–orbit coupling."], "caution": "The crystal's structure or ground state is in some doubt; see the notes after the results.", "values": {"mean_charges_e": {"Ba": 0.89, "Sr": 0.83, "Au": -1.72}, "mean_basin_volumes_Å3": {"Ba": 36.3, "Sr": 34.4, "Au": 42.4}}, "structure": {"cell": {"a": 3.936, "c": 14.611}, "sites": [["Ba", "2a", 0, 0, 0], ["Sr", "2a", 0, 0, 0.251], ["Au", "2a", 0, 0, 0.6335]], "relaxed_in": "r²SCAN+rVV10", "starting_structure": "a calculated one from the Alexandria database"}, "ground_state": {"method": "r²SCAN+rVV10", "program": "our DFT code", "energy_above_hull_meV_per_atom": 26, "magnetic_order": "none"}, "notes_on_the_results": {"notes": ["The remaining notes are on the crystal's structure and ground state.", "Another structure of this formula, one built by analogy with a form of SrCaAu, in space group Pbca, lies 15 meV per atom below the crystal."]}, "run_times": {"this_property": ["Our DFT code, r²SCAN+rVV10 single point with Bader charges (3 atoms, 1,944 k-points): 33 s on 4 vCPUs (Intel Xeon)."]}}